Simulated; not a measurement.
{"formula": "C5H6N2NiO6", "space_group": "P-1", "property": "band gap and magnetic moments under pressure", "method": {"name": "r²SCAN+U+rVV10 (U = 2.4 eV on Ni), from cells of slightly less and more volume with the shape and atoms relaxed, at 0 K", "program": "dft", "known_error": "In our tests of r²SCAN on nine mostly stiff crystals without moments, the gap's dE/d ln V was on average 1.0 eV from the measured one and its dE/dP 7 meV per GPa, though a soft crystal's error per GPa can be many times that, and those tests say nothing of a magnet's slopes."}, "notes": ["Its molecules, chains or layers are only weakly bound to one another, so the modulus, and any slope per GPa, is rough.", "The remaining notes are on the crystal's structure and ground state.", "In our tests on oxides of divalent Mn or Ni, the gap in r²SCAN with a U was mostly too narrow, by up to 1.8 eV.", "r²SCAN+U+rVV10 can choose the wrong magnetic order, or give one to a crystal that really has none."], "caution": "The crystal's structure or ground state is in some doubt; see the notes after the results.", "structure": {"cell": {"a": 6.808, "b": 7.286, "c": 8.485, "alpha": 106.83, "beta": 90.27, "gamma": 112.69}, "sites": [["Ni", "2i", 0.2086, 0.2174, 0.059], ["C", "2i", 0.1323, 0.2241, 0.7214], ["C", "2i", 0.2235, 0.2352, 0.5649], ["C", "2i", 0.419, 0.2461, 0.3596], ["C", "2i", 0.4199, 0.2366, 0.5214], ["C", "2i", 0.4199, 0.7384, 0.7575], ["O", "2i", 0.0451, 0.7605, 0.2606], ["O", "2i", 0.1202, 0.8892, 0.9967], ["O", "2i", 0.2433, 0.1936, 0.8222], ["O", "2i", 0.2584, 0.524, 0.1096], ["O", "2i", 0.2414, 0.7365, 0.7187], ["O", "2i", 0.476, 0.7273, 0.8969], ["N", "2i", 0.1175, 0.2421, 0.4325], ["N", "2i", 0.2328, 0.2471, 0.3073], ["H", "2i", 0.0316, 0.7568, 0.5809], ["H", "2i", 0.1258, 0.836, 0.0915], ["H", "2i", 0.1766, 0.8218, 0.8968], ["H", "2i", 0.1627, 0.5852, 0.1651], ["H", "2i", 0.3299, 0.6014, 0.0345], ["H", "2i", 0.4558, 0.7653, 0.401]], "relaxed_in": "r²SCAN+U+rVV10 (U = 2.4 eV on Ni)", "starting_structure": "a measured one from the Crystallography Open Database"}, "values": {"gap_slope_with_pressure_meV_per_GPa": -68.4, "gap_slope_with_log_volume_eV": 1.7, "least_direct_gap_slope_with_log_volume_eV": 1.6, "log_moment_slope_with_log_volume": -0.02, "hydrostatic_bulk_modulus_GPa": 24.8}, "ground_state": {"method": "r²SCAN+U+rVV10", "program": "dft", "energy_above_hull_meV_per_atom": 140, "band_gap_eV": 3.39, "magnetic_order": "ferromagnetic", "kind_of_order_is_decided_in_this_method": false}, "notes_on_the_results": {"notes": ["With 2% less and more volume (steps of 0.02 in ln V), and the shape and atoms relaxed, in the same magnetic order, the pressure changes by +0.53 and −0.46 GPa, which is a bulk modulus of 24.8 GPa. Each 1% of volume changes a by 0.17%, b by 0.47% and c by 0.06%, and the angles too.", "The r²SCAN+U+rVV10 gap changes by −33 meV when squeezed and by +35 meV when stretched, so dE/d ln V is 1.70 eV and dE/dP is −68.4 meV per GPa.", "The least direct gap changes by −31 meV when squeezed and by +33 meV when stretched, so its dE/d ln V is 1.60 eV and its dE/dP is −64.7 meV per GPa.", "The integral of the spin density's size, which is 0.10 μB per atom, changes by +0.04% when squeezed and by −0.04% when stretched, so d ln m/d ln V is −0.02. The net moment doesn't change.", "The remaining notes are on the crystal's structure and ground state.", "The magnetic order is undecided, since the lowest states are too close to rank with confidence.", "The gap depends on the order: in r²SCAN+U+rVV10 and on the same k-points, another state, with opposed spins and no net moment, has a gap that is 0.21 eV wider."]}, "run_times": {"this_property": ["r²SCAN+U+rVV10 relaxation in a fixed cell, 11 runs (40 atoms, 120 k-points, spin-polarised): from 65 s (1 step) to 6.5 min (8 steps) on 16 vCPUs, summing to 28 min.", "r²SCAN+U+rVV10 single point with band energies, 3 runs (40 atoms, 120 k-points, bands at 79 k-points, spin-polarised): 60 to 91 s each on 16 vCPUs (Intel Xeon), summing to 3.9 min.", "Together these used 8.5 vCPU-hours."]}}